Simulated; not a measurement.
{"formula": "Ba2YInSe5", "space_group": "Cmc2_1", "property": "the band gap in the modified Becke–Johnson potential, a semilocal stand-in for a hybrid", "method": {"name": "the mBJ potential, starting from the crystal as relaxed in r²SCAN+rVV10", "program": "VASP 6.6.1", "run_in": "mBJ", "in_general": "Tran and Blaha's potential (2009) is made for gaps. It is self-consistent on the ground state's structure and magnetic order, without spin–orbit coupling. In our tests against measured gaps, it erred by 0.2 eV without bias for 29 common s–p semiconductors, where r²SCAN was 0.55 too low. mBJ averaged 0.7 too low for wide-gap insulators, 0.4 for empty d shells and 1.3 for copper(I). Open d shells can be far off. VASP gives the potential and its levels, and our own scripts find the band edges.", "caveats": ["The authors of mBJ fitted its two parameters to the measured band gaps of 23 solids, and this crystal may have been among them."]}, "structure": {"cell": {"a": 4.27, "b": 18.811, "c": 13.322}, "sites": [["Ba", "4a", 0, 0.1172, 0], ["Ba", "4a", 0, 0.1325, 0.3679], ["Y", "4a", 0, 0.2107, 0.6639], ["In", "4a", 0, 0.4482, 0.2449], ["Se", "4a", 0, 0.05, 0.6314], ["Se", "4a", 0, 0.291, 0.0238], ["Se", "4a", 0, 0.3129, 0.3127], ["Se", "4a", 0, 0.3568, 0.6813], ["Se", "4a", 0, 0.4948, 0.9163]], "relaxed_in": "r²SCAN+rVV10", "starting_structure": "a measured one from the Crystallography Open Database"}, "values": {"band_gap_in_mBJ_in_eV": 1.92, "excess_of_the_least_direct_gap_over_the_band_gap_in_mBJ_in_eV": 0}, "notes_on_the_results": {"notes": ["Band gap in mBJ, by VASP, on the structure that r²SCAN+rVV10 gave: 1.92 eV, direct, at Γ.", "The potential's strength c, which follows from the cell's mean of |∇ρ|/ρ, is 1.24. Becke and Johnson's own potential has c = 1.", "Band gap in r²SCAN+rVV10 itself, by our DFT code in the ground state: 1.58 eV, direct, at Γ."]}, "run_times": {"this_calculation": ["VASP, mBJ ground state and band-edge search (18 atoms, 20 k-points): 17 min on 16 vCPUs (AMD EPYC)."]}}